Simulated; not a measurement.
{"formula": "BaCuTeF", "space_group": "P4/nmm", "property": "relaxed structure and ground state", "method": {"name": "RPBE", "program": "dft", "in_general": "The crystal is relaxed with density functional theory in a plane-wave PAW code, using RPBE, a GGA functional, with spin. DFT starts from a learned potential's guess (PET-MAD or PET-OMat) where that lies near the starting structure, and from the starting structure too where the guess goes far. A few collinear magnetic orders are tried wherever a moment survives, and the relaxation keeps the starting symmetry unless such an order lowers it. All this is at 0 K, for perfectly ordered crystals, without zero-point energy, spin–orbit coupling, a Hubbard U or long-range dispersion forces.", "caveats": ["Spin–orbit coupling, which is left out, may narrow this gap. In our tests on 257 tellurides, pooled over methods from PBE and r²SCAN to hybrids and G₀W₀, it took 0.2 eV off the gap in the median, and up to 0.6."]}, "structure": {"origin_choice": 2, "cell": {"a": 4.501, "c": 9.72}, "sites": [["Ba", "2c", 0.25, 0.25, 0.3423], ["Cu", "2a", 0.75, 0.25, 0], ["Te", "2c", 0.25, 0.25, 0.8414], ["F", "2b", 0.75, 0.25, 0.5]], "relaxed_in": "RPBE", "starting_structure": "a calculated one from the Materials Project", "before_relaxation": {"space_group": "P4/nmm", "origin_choice": 2, "cell": {"a": 4.449, "c": 9.527}, "sites": [["Ba", "2c", 0.25, 0.25, 0.3412], ["Cu", "2a", 0.75, 0.25, 0], ["Te", "2c", 0.25, 0.25, 0.8409], ["F", "2b", 0.75, 0.25, 0.5]]}}, "values": {"volume_Å3_per_atom": 24.62, "density_g_per_cm3": 5.86, "formation_energy_eV_per_atom": -1.881, "band_gap_eV": 1.09, "least_direct_gap_eV": 1.09, "magnetic_order": "none"}, "notes_on_the_results": {"notes": ["Relaxed BaCuTeF: space group P4/nmm, 8 atoms in the primitive cell, 24.62 Å³ per atom, 5.86 g/cm³", "Neighbours: Ba has 4 F at 2.72 Å and 4 Te at 3.65 Å [BaF₄Te₄ square antiprism]. Cu has 4 Te at 2.73 Å and 4 Cu at 3.18 Å [CuTe₄ tetrahedron]. Te has 4 Cu at 2.73 Å and 4 Ba at 3.65 Å. F has 4 Ba at 2.72 Å.", "Formation energy: −1.881 eV per atom, from bcc Ba (space group Im-3m), fcc Cu (space group Fm-3m), trigonal Te (space group P3_121) and F₂ molecules.", "Magnetism: no moments survive from a start with parallel spins.", "Band gap (RPBE): 1.09 eV, direct, at Γ. Spin–orbit coupling, which is left out, may narrow this gap. In our tests on 257 tellurides, pooled over methods from PBE and r²SCAN to hybrids and G₀W₀, it took 0.2 eV off the gap in the median, and up to 0.6."]}, "run_times": {"this_calculation": ["RPBE single point, 2 runs (8 atoms): 7 s (75 k-points, spin-polarised) and 9 s (192 k-points) on 4 vCPUs (AMD EPYC).", "RPBE relaxation (8 atoms, 75 k-points, 6 steps): 11 s on 4 vCPUs (AMD EPYC).", "RPBE single point with band energies, 2 runs (8 atoms, 75 k-points): 5 s (bands at 3 k-points) and 10 s (bands at 58 k-points) on 4 vCPUs (AMD EPYC).", "Together these used 2.8 vCPU-minutes."]}}